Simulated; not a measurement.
{"conductor": "TiN (rock salt)", "boundary": "Σ3 (11-1)/(-1-15)[1-10] asymmetric tilt boundary", "disorientation_deg": 60.0, "series": ["The resistance of grain boundaries in TiN (rock salt): the misorientation of the (111) twin, on other planes through [1-10]", "The resistance of the Σ3 (11-1)/(-1-15)[1-10] asymmetric tilt boundary in cubic conductors"], "method": "Landauer transmission at zero bias between two semi-infinite perfect crystals, from plane-wave PAW DFT in our DFT code, in r²SCAN, PBEsol and LAK (the meta-GGA of Lebeda, Aschebrock and Kümmel), all on one structure. The junction's potential comes from a slab of 242 atoms, with about 15 Å or more of each crystal, k-points that span 57 Å or more, Fermi–Dirac occupations at 300 K and no search for lower electronic states. Each crystal's potential comes from a bulk run of its own. The plane waves fade out smoothly around 510 eV in r²SCAN, 480 eV in PBEsol and 570 eV in LAK. The conductance per area, G, is averaged over the electrons' energies at 300 K, with the atoms at rest, and is summed over 391 inequivalent k-points in r²SCAN, which the program refined. With G₁ and G₂ the perfect crystals' ballistic conductances, the specific resistance is 1/G − (1/G₁ + 1/G₂)/2, a formula that takes the arriving electrons' directions to be randomised. 1 fΩ m² is 10⁻¹⁵ Ω m². In r²SCAN, PBEsol and LAK we left out the program's second self-consistent run, at 300 K and on refined k-points.", "structure_found_by": "The clean boundary is flat, ordered and at 0 K. 1,101 trials on interatomic potentials, ranked by the learned potential PET-MAD, proposed its forms, at the crystal's own composition. r²SCAN relaxed the best in a periodic bicrystal, whose boundaries are about 14 Å apart, and this is the lowest that ended soundly, or the simplest that ties with it. It was then set between two perfect crystals at r²SCAN's lattice, which were held at the offset of that bicrystal's grains, and r²SCAN relaxed the 20 Å between them again, in a slab with about 7 Å or more of each.", "tests": "On 15 ordered grain boundaries in 11 conductors, 25 Å of each crystal in the slab changed the resistance by at most 0.5%. Relaxing a region about 10 Å thicker around each of those boundaries changed its resistance by at most 2%. As a second code, SIESTA with TBtrans repeated 200 of our smaller ordered boundaries in PBEsol, on the same structures and by the same formula. Of those, 95 had a guest, and 183 were drawn at random. It gave no result on 2 more. Our DFT code's whole resistance differed from SIESTA's by a median 1.3%, and by at most 20%.", "lab_check": "We found no usable measurement of the resistance of a boundary or fault in such a compound. On elemental metals' clean boundaries this method missed its lab check, as in earlier studies, since real polycrystals resisted up to several times as much.", "doubts": ["Some of these results are doubtful; see the notes after them."], "results": {"r²SCAN": {"specific_resistance_fOhm_m2": 1.83, "conductance_per_fOhm_m2": 0.3798, "perfect_crystal's_ballistic_conductance_per_fOhm_m2": {"lower grain": 1.32, "upper grain": 1.18}, "percent_of_channels_reflected": {"lower grain": 71.3, "upper grain": 67.8}, "percent_that_must_reflect_for_want_of_a_channel_at_the_same_wavevector_of_this_cell": {"lower grain": 14.0, "upper grain": 4.0}, "program's_estimate_of_the_k_sum's_error_in_the_conductance_percent": 0.5}, "PBEsol": {"specific_resistance_fOhm_m2": 1.83, "conductance_per_fOhm_m2": 0.3805, "perfect_crystal's_ballistic_conductance_per_fOhm_m2": {"lower grain": 1.32, "upper grain": 1.18}, "percent_of_channels_reflected": {"lower grain": 71.2, "upper grain": 67.7}, "percent_that_must_reflect_for_want_of_a_channel_at_the_same_wavevector_of_this_cell": {"lower grain": 14.0, "upper grain": 4.0}, "program's_estimate_of_the_k_sum's_error_in_the_conductance_percent": 0.6}, "LAK": {"specific_resistance_fOhm_m2": 1.83, "conductance_per_fOhm_m2": 0.3805, "perfect_crystal's_ballistic_conductance_per_fOhm_m2": {"lower grain": 1.32, "upper grain": 1.18}, "percent_of_channels_reflected": {"lower grain": 71.3, "upper grain": 67.9}, "percent_that_must_reflect_for_want_of_a_channel_at_the_same_wavevector_of_this_cell": {"lower grain": 14.0, "upper grain": 4.0}, "program's_estimate_of_the_k_sum's_error_in_the_conductance_percent": 0.5}}, "range_across_methods_as_percent_of_their_mean": 0.3, "resistivity_that_one_such_boundary_across_a_line_every_10_nm_would_add_uOhm_cm": {"r²SCAN": 18.3, "PBEsol": 18.3, "LAK": 18.3}, "copper_calculated_likewise": {"boundary": "Σ5 (210)[001] symmetric tilt boundary", "specific_resistance_fOhm_m2": {"r²SCAN": 0.142, "PBEsol": 0.14, "LAK": 0.146}, "this_boundary's_over_that": {"r²SCAN": 13, "PBEsol": 13, "LAK": 13}}, "the_boundary": {"about": "In r²SCAN, for the clean boundary in the periodic bicrystal. A bond joins unlike atoms within 2.64 Å. An atom is disturbed if its neighbours lie, as a root mean square, over a tenth of the shortest bond from their places in either grain.", "lattice_constants_A": [4.232, 4.232, 4.232], "energy_J_m2": 2.471, "excess_volume_A3_per_A2": 0.65, "repeat's_area_A2": 46.5, "the_boundary's_plane_is": "no mirror or glide plane", "disturbed_atoms_per_nm2": 60.2, "net_bonds_missing_per_nm2": 25.8, "shortest_distances_A": {"bicrystal": {"N–N": 2.85, "N–Ti": 1.96, "Ti–Ti": 2.85}, "bulk": {"N–N": 2.99, "N–Ti": 2.12, "Ti–Ti": 2.99}}}, "its_electrons": {"method": "r²SCAN", "percent_reflected_at_0.15_eV_below_the_Fermi_level_at_it_and_0.15_eV_above": [69, 70, 70], "least_and_most_Bader_charge_e": {"between_the_crystals": {"N": [-1.88, -1.61], "Ti": [1.44, 1.93]}, "in_the_lower_crystal": {"N": -1.83, "Ti": 1.83}}}, "structure": {"repeat_in_the_plane_A": [[5.9852, 0.0, 0.0], [-1.4963, 7.775, 0.0]], "lower_crystal": {"fills_the_heights_below_A": 4.335, "vectors_A": [[-1.4963, -2.5917, 0.0], [1.4963, -2.5917, 0.0], [0.0, -1.7278, 2.4435]], "atoms_A": [["Ti", 0.748, 4.751, 6.167], ["N", 0.748, 1.296, 7.389]]}, "atoms_between_A": [["N", 0.749, 3.024, 4.954], ["N", 2.244, 0.433, 4.952], ["N", 2.244, 5.616, 4.952], ["N", 3.741, 3.023, 4.953], ["N", 5.237, 0.431, 4.95], ["N", -0.748, 5.615, 4.951], ["Ti", 0.748, 4.751, 6.192], ["Ti", 2.244, 2.16, 6.194], ["Ti", 2.246, 7.346, 6.178], ["Ti", 3.741, 4.751, 6.185], ["Ti", 5.238, 2.156, 6.184], ["Ti", -0.749, 7.344, 6.176], ["N", 0.75, 1.299, 7.396], ["N", 3.739, 1.3, 7.394], ["N", 2.243, 3.886, 7.402], ["N", -0.747, 3.885, 7.402], ["N", 0.749, 6.474, 7.395], ["N", 3.74, 6.475, 7.399], ["Ti", 5.233, 0.441, 8.579], ["Ti", 2.247, 5.604, 8.604], ["Ti", 3.74, 3.032, 8.603], ["Ti", 2.247, 0.418, 8.6], ["Ti", 0.748, 3.027, 8.612], ["Ti", -0.752, 5.619, 8.614], ["N", -0.74, 7.327, 9.82], ["N", 2.236, 7.347, 9.836], ["N", 2.247, 2.164, 9.837], ["N", 5.235, 2.16, 9.837], ["N", 0.749, 4.752, 9.843], ["N", 3.74, 4.75, 9.849], ["Ti", 3.738, 6.51, 11.037], ["Ti", 0.754, 1.244, 11.061], ["Ti", 3.738, 1.302, 11.095], ["Ti", 0.749, 6.425, 11.121], ["Ti", -0.731, 3.928, 11.121], ["Ti", 2.228, 3.932, 11.123], ["N", 0.749, 2.954, 12.216], ["N", 5.239, 0.423, 12.247], ["N", 2.244, 0.412, 12.25], ["N", -0.785, 5.656, 12.275], ["N", 2.282, 5.66, 12.28], ["N", 3.742, 3.041, 12.322], ["Ti", 2.247, 7.338, 13.401], ["Ti", -0.749, 7.34, 13.403], ["Ti", 5.282, 2.257, 13.431], ["Ti", 2.202, 2.263, 13.431], ["Ti", 3.747, 4.669, 13.569], ["N", -0.735, 3.822, 14.614], ["N", 2.235, 3.827, 14.614], ["Ti", 0.746, 5.134, 14.992], ["N", 2.216, 6.708, 15.336], ["N", -0.717, 6.706, 15.339], ["Ti", 5.241, 0.288, 15.854], ["Ti", 2.245, 0.373, 15.875], ["N", 3.747, 1.741, 16.214], ["N", 0.749, 1.745, 16.246], ["Ti", 5.209, 3.145, 16.515], ["Ti", 2.282, 3.169, 16.51], ["N", 0.751, 4.619, 16.936], ["N", 3.743, 4.579, 17.072], ["Ti", 2.279, 6.038, 17.292], ["Ti", -0.778, 6.034, 17.292], ["N", 0.75, 7.474, 17.8], ["N", 3.744, 7.473, 17.803], ["Ti", 3.746, 1.156, 18.24], ["Ti", 0.748, 1.149, 18.244], ["N", 5.24, 2.593, 18.629], ["N", 2.248, 2.59, 18.633], ["Ti", 0.75, 4.03, 18.985], ["Ti", 3.745, 4.013, 19.052], ["N", 2.245, 5.454, 19.422], ["N", -0.743, 5.454, 19.423], ["Ti", 3.743, 6.878, 19.827], ["Ti", 0.751, 6.89, 19.829], ["N", 0.751, 0.554, 20.265], ["N", 3.743, 0.553, 20.268], ["Ti", 2.246, 1.997, 20.675], ["Ti", 5.241, 1.99, 20.667], ["N", 0.75, 3.443, 21.05], ["N", 3.744, 3.435, 21.075], ["Ti", 2.244, 4.872, 21.491], ["Ti", -0.742, 4.87, 21.495], ["N", 0.75, 6.317, 21.869], ["N", 3.744, 6.317, 21.866], ["Ti", 2.247, 7.747, 22.304], ["Ti", -0.745, 7.753, 22.295], ["N", 2.247, 1.419, 22.698], ["N", 5.24, 1.419, 22.699], ["Ti", 3.743, 2.861, 23.092], ["Ti", 0.751, 2.857, 23.112], ["N", 2.247, 4.299, 23.517], ["N", -0.745, 4.298, 23.518], ["Ti", 3.743, 5.742, 23.91], ["Ti", 0.751, 5.742, 23.908], ["N", 2.247, 7.176, 24.34], ["N", -0.746, 7.177, 24.338]], "upper_crystal": {"fills_the_heights_above_A": 24.527, "vectors_A": [[2.9926, 0.0, 0.0], [1.4963, 7.775, 0.0], [0.0, 2.8796, 0.8145]], "atoms_A": [["Ti", 2.247, 4.876, 21.473], ["N", 2.247, 1.421, 22.694]]}}, "notes_on_the_results": {"doubts": ["Few or none of the search's random starts led straight to this form, so a lower one may well exist.", "In the transmission's longer slab r²SCAN leaves a force of 0.18 eV/Å on a relaxed atom."]}, "run_times": ["r²SCAN relaxation between two leads, in our DFT code (166 atoms): 432 s on 32 vCPUs (AMD EPYC 9755).", "r²SCAN transmission in our DFT code, in which at least one calculation stopped for want of memory (242 atoms): 1,436 s on 32 vCPUs (AMD EPYC 9755).", "r²SCAN transmission in our DFT code (242 atoms): 187 s on one H100.", "PBEsol transmission in our DFT code (242 atoms): 2,398 s on 32 vCPUs (AMD EPYC).", "LAK transmission in our DFT code, in which at least one calculation stopped for want of memory (242 atoms): 2,224 s on 32 vCPUs (Intel Xeon).", "LAK transmission in our DFT code (242 atoms): 227 s on one H100."]}